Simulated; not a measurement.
{"series": "Ga on the Si site of amorphous Si₃N₄ in a stack of Si₃N₄ on the polar faces of GaN, by its depth at interface 1, the Ga face, (0001), of GaN under Si₃N₄", "what_changes": "its depth, and with it the local bonds and strain, and the potential of any built-in field, which in a glass is an accident of this small cell", "about": "These values are gathered from the members' own records, and the series may have further members that aren't given here. A pair of members is compared in the methods that have both. The methods disagree on it if two put it in opposite orders, each by more than any stated margin, and it's otherwise too close to tell if one is within that margin. Signs are counted likewise. A percentage is null where the mean size is within the margin. Agreement between methods doesn't show that they're right.", "quantities": [{"quantity": "the level +1/0, in eV over the valence edge of GaN", "methods_and_checks": ["Plane-wave PAW DFT, with waves that fade out about a cutoff of 510 eV and end at 561, the one k-point (¼, ¼, ¼) and 0.01 eV of Gaussian smearing. The meta-GGA r²SCAN and the screened hybrid HSE06 each relaxed all the atoms, at a fixed lattice. Each cell is a periodic stack of 200 to 350 atoms or so, and a charge's images are corrected for in a model of layered dielectrics. Each charge has the lowest form that a search found near that site with the charge kept at the defect. Where a level lies outside the stack's gap, one of its charges is only metastable, and may lie several eV over a form that gives its carrier to the bands. A layer's band edges are calculated apart, in the same functional on a k-mesh, and lined up by the potential at its inner atoms. They are the bulk material's, and lack a thin layer's confinement, though a monolayer's are those of the lone sheet. A crystal's have r²SCAN's shift from spin–orbit coupling, which nothing else has, and a glass's lie in the tails of its bands. Against 10 measured levels of dangling bonds at Si and SiC under SiO₂, HSE06 was 0.58 eV off on average (28% of the gap). That failed our check, as it did no better between like cases than predicting no change. On Si its +1/0 levels were on average 0.31 eV too low (28%), and its 0/−1 levels 0.13 eV too high (12%). On SiC those of a C adatom over a second-layer C, which may not be the measured centre, were 2.01 eV too high (62%). On the hollow site, which was tried afterwards, its +1/0 level was 0.43 eV too low (13%), and its 0/−1 level 0.92 eV too high (28%). Against 46 measured levels of main-group defects in bulk crystals, placed in the middle of such stacks' channels, HSE06 gave a value for 43, and was 0.13 eV off on average (7% of the gap). That missed our marks, but beat predicting no change between like cases. Against 24 measured levels of transition metals placed likewise, HSE06 was 0.18 eV off on average (13% of the gap). That passed our check. Against 9 measured levels in insulators, which are less surely assigned, HSE06 gave a value for 7, and was 0.54 eV off on average (8% of the insulator's calculated gap), mostly too low. That missed our marks, but beat predicting no change between like cases. Against 36 measured valence offsets at insulators, HSE06 was 0.73 eV off on average (36% of their size), mostly too low. That missed our marks, but beat predicting no change between like cases. HSE06's isotropic hyperfine couplings were a median of 22% from 9 measured ones. That missed our marks, but beat predicting no change between like cases."], "members": [{"member": "1.7 Å into the amorphous Si₃N₄ from interface 1, the Ga face, (0001), of GaN under Si₃N₄ (at Si198, which was bonded to four N)", "note": "In HSE06's charge +1 the stack's own anions have bonded to each other (N243–N253), which takes two holes. A level that makes such a bond may be the stack's own, and the search reaches it beside only some defects.", "HSE06": 0.39, "HISS": 0.63, "TASK": -0.58, "r²SCAN": -0.38}, {"member": "4.0 Å into the amorphous Si₃N₄ from interface 1, the Ga face, (0001), of GaN under Si₃N₄ (at Si202, which was bonded to four N)", "note": "In HSE06 these two charges are never the lowest together. In charge 0 the atoms ended in different forms in HSE06 and r²SCAN, so part of their difference is one of structure. In HSE06's charge +1 the defect's rebonding has left Si222 short of a bond, about 5 Å away and 2.9 Å into the amorphous Si₃N₄ from interface 2, the N face, (000-1), of GaN under Si₃N₄. A carrier on such an atom counts as staying at the defect, but the place given and the model of the images don't follow it there. In HSE06's charge +1 the stack's own anions have bonded to each other (N270–N289), which takes two holes. A level that makes such a bond may be the stack's own, and the search reaches it beside only some defects.", "HSE06": 1.23, "HISS": 1.67, "TASK": 0.18, "r²SCAN": 1.53}, {"member": "5.6 Å into the amorphous Si₃N₄ from interface 1, the Ga face, (0001), of GaN under Si₃N₄ (at Si205, which was bonded to four N)", "note": "In HSE06 these two charges are never the lowest together. In HSE06 these atoms have left their sites in the clean stack, by up to 1.9 Å: in charge +1, Ga293 and Si216. The energies and levels of such a charge include that rearrangement. In HSE06's charge +1 the stack's own anions have bonded to each other (N269–N285), which takes two holes. A level that makes such a bond may be the stack's own, and the search reaches it beside only some defects.", "HSE06": 1.56, "HISS": 1.97, "TASK": 0.83, "r²SCAN": 0.91}], "agreement": {"margin": 0.05, "HISS against HSE06": {"on_each_member's_sign": {"agree": 3, "disagree": 0}, "on_each_pair's_order": {"agree": 3, "disagree": 0}, "mean_difference": 0.363, "mean_absolute_difference_as_percent_of_the_mean_size": 34.3, "mean_absolute_difference_in_changes_between_members_as_percent_of_their_mean_size": 17.1}, "TASK against HSE06": {"on_each_member's_sign": {"agree": 2, "disagree": 1}, "on_each_pair's_order": {"agree": 3, "disagree": 0}, "mean_difference": -0.917, "mean_absolute_difference_as_percent_of_the_mean_size": 86.5, "mean_absolute_difference_in_changes_between_members_as_percent_of_their_mean_size": 27.4}, "r²SCAN against HSE06": {"on_each_member's_sign": {"agree": 2, "disagree": 1}, "on_each_pair's_order": {"agree": 2, "disagree": 1}, "mean_difference": -0.373, "mean_absolute_difference_as_percent_of_the_mean_size": 54.1, "mean_absolute_difference_in_changes_between_members_as_percent_of_their_mean_size": 91.5}}}, {"quantity": "the level 0/−1, in eV over the valence edge of GaN", "methods_and_checks": ["Plane-wave PAW DFT, with waves that fade out about a cutoff of 510 eV and end at 561, the one k-point (¼, ¼, ¼) and 0.01 eV of Gaussian smearing. The meta-GGA r²SCAN and the screened hybrid HSE06 each relaxed all the atoms, at a fixed lattice. Each cell is a periodic stack of 200 to 350 atoms or so, and a charge's images are corrected for in a model of layered dielectrics. Each charge has the lowest form that a search found near that site with the charge kept at the defect. Where a level lies outside the stack's gap, one of its charges is only metastable, and may lie several eV over a form that gives its carrier to the bands. A layer's band edges are calculated apart, in the same functional on a k-mesh, and lined up by the potential at its inner atoms. They are the bulk material's, and lack a thin layer's confinement, though a monolayer's are those of the lone sheet. A crystal's have r²SCAN's shift from spin–orbit coupling, which nothing else has, and a glass's lie in the tails of its bands. Against 10 measured levels of dangling bonds at Si and SiC under SiO₂, HSE06 was 0.58 eV off on average (28% of the gap). That failed our check, as it did no better between like cases than predicting no change. On Si its +1/0 levels were on average 0.31 eV too low (28%), and its 0/−1 levels 0.13 eV too high (12%). On SiC those of a C adatom over a second-layer C, which may not be the measured centre, were 2.01 eV too high (62%). On the hollow site, which was tried afterwards, its +1/0 level was 0.43 eV too low (13%), and its 0/−1 level 0.92 eV too high (28%). Against 46 measured levels of main-group defects in bulk crystals, placed in the middle of such stacks' channels, HSE06 gave a value for 43, and was 0.13 eV off on average (7% of the gap). That missed our marks, but beat predicting no change between like cases. Against 24 measured levels of transition metals placed likewise, HSE06 was 0.18 eV off on average (13% of the gap). That passed our check. Against 9 measured levels in insulators, which are less surely assigned, HSE06 gave a value for 7, and was 0.54 eV off on average (8% of the insulator's calculated gap), mostly too low. That missed our marks, but beat predicting no change between like cases. Against 36 measured valence offsets at insulators, HSE06 was 0.73 eV off on average (36% of their size), mostly too low. That missed our marks, but beat predicting no change between like cases. HSE06's isotropic hyperfine couplings were a median of 22% from 9 measured ones. That missed our marks, but beat predicting no change between like cases."], "members": [{"member": "1.7 Å into the amorphous Si₃N₄ from interface 1, the Ga face, (0001), of GaN under Si₃N₄ (at Si198, which was bonded to four N)", "note": "In HSE06's charge +1 the stack's own anions have bonded to each other (N243–N253), which takes two holes. A level that makes such a bond may be the stack's own, and the search reaches it beside only some defects.", "HSE06": 0.81, "HISS": 1.3, "TASK": 0.14, "r²SCAN": 0.29}, {"member": "2.6 Å into the amorphous Si₃N₄ from interface 1, the Ga face, (0001), of GaN under Si₃N₄ (at Si229, which was bonded to four N)", "note": "In charge 0 the atoms ended in different forms in HSE06 and r²SCAN, so part of their difference is one of structure. In HSE06's charge 0 and −1 one of the stack's own H atoms has left its bond (N155–H156), which makes another defect. Its energy and levels include that reaction.", "HSE06": 0.82, "HISS": 1.15, "TASK": 0.36, "r²SCAN": 0.35}, {"member": "4.0 Å into the amorphous Si₃N₄ from interface 1, the Ga face, (0001), of GaN under Si₃N₄ (at Si202, which was bonded to four N)", "note": "In HSE06 these two charges are never the lowest together. In charge 0 the atoms ended in different forms in HSE06 and r²SCAN, so part of their difference is one of structure. In HSE06's charge +1 the defect's rebonding has left Si222 short of a bond, about 5 Å away and 2.9 Å into the amorphous Si₃N₄ from interface 2, the N face, (000-1), of GaN under Si₃N₄. A carrier on such an atom counts as staying at the defect, but the place given and the model of the images don't follow it there. In HSE06's charge +1 the stack's own anions have bonded to each other (N270–N289), which takes two holes. A level that makes such a bond may be the stack's own, and the search reaches it beside only some defects.", "HSE06": 0.82, "HISS": 1.06, "TASK": 0.39, "r²SCAN": -0.74}, {"member": "5.6 Å into the amorphous Si₃N₄ from interface 1, the Ga face, (0001), of GaN under Si₃N₄ (at Si205, which was bonded to four N)", "note": "In HSE06 these two charges are never the lowest together. In HSE06 these atoms have left their sites in the clean stack, by up to 1.9 Å: in charge +1, Ga293 and Si216. The energies and levels of such a charge include that rearrangement. In HSE06's charge +1 the stack's own anions have bonded to each other (N269–N285), which takes two holes. A level that makes such a bond may be the stack's own, and the search reaches it beside only some defects.", "HSE06": 1.51, "HISS": 2.0, "TASK": 0.99, "r²SCAN": 1.02}], "agreement": {"margin": 0.05, "HISS against HSE06": {"on_each_member's_sign": {"agree": 4, "disagree": 0}, "on_each_pair's_order": {"agree": 3, "disagree": 0, "too_close_to_tell": 3}, "mean_difference": 0.388, "mean_absolute_difference_as_percent_of_the_mean_size": 39.1, "mean_absolute_difference_in_changes_between_members_as_percent_of_their_mean_size": 43.3}, "TASK against HSE06": {"on_each_member's_sign": {"agree": 4, "disagree": 0}, "on_each_pair's_order": {"agree": 3, "disagree": 0, "too_close_to_tell": 3}, "mean_difference": -0.52, "mean_absolute_difference_as_percent_of_the_mean_size": 52.5, "mean_absolute_difference_in_changes_between_members_as_percent_of_their_mean_size": 37.1}, "r²SCAN against HSE06": {"on_each_member's_sign": {"agree": 3, "disagree": 1}, "on_each_pair's_order": {"agree": 3, "disagree": 0, "too_close_to_tell": 3}, "mean_difference": -0.76, "mean_absolute_difference_as_percent_of_the_mean_size": 76.8, "mean_absolute_difference_in_changes_between_members_as_percent_of_their_mean_size": 157.1}}}, {"quantity": "the formation energy of charge +1, in eV, with atoms exchanged with their elements and the Fermi level at the valence edge of GaN", "methods_and_checks": ["Plane-wave PAW DFT, with waves that fade out about a cutoff of 510 eV and end at 561, the one k-point (¼, ¼, ¼) and 0.01 eV of Gaussian smearing. The meta-GGA r²SCAN and the screened hybrid HSE06 each relaxed all the atoms, at a fixed lattice. Each cell is a periodic stack of 200 to 350 atoms or so, and a charge's images are corrected for in a model of layered dielectrics. Each charge has the lowest form that a search found near that site with the charge kept at the defect. Where a level lies outside the stack's gap, one of its charges is only metastable, and may lie several eV over a form that gives its carrier to the bands. A layer's band edges are calculated apart, in the same functional on a k-mesh, and lined up by the potential at its inner atoms. They are the bulk material's, and lack a thin layer's confinement, though a monolayer's are those of the lone sheet. A crystal's have r²SCAN's shift from spin–orbit coupling, which nothing else has, and a glass's lie in the tails of its bands. Against 10 measured levels of dangling bonds at Si and SiC under SiO₂, HSE06 was 0.58 eV off on average (28% of the gap). That failed our check, as it did no better between like cases than predicting no change. On Si its +1/0 levels were on average 0.31 eV too low (28%), and its 0/−1 levels 0.13 eV too high (12%). On SiC those of a C adatom over a second-layer C, which may not be the measured centre, were 2.01 eV too high (62%). On the hollow site, which was tried afterwards, its +1/0 level was 0.43 eV too low (13%), and its 0/−1 level 0.92 eV too high (28%). Against 46 measured levels of main-group defects in bulk crystals, placed in the middle of such stacks' channels, HSE06 gave a value for 43, and was 0.13 eV off on average (7% of the gap). That missed our marks, but beat predicting no change between like cases. Against 24 measured levels of transition metals placed likewise, HSE06 was 0.18 eV off on average (13% of the gap). That passed our check. Against 9 measured levels in insulators, which are less surely assigned, HSE06 gave a value for 7, and was 0.54 eV off on average (8% of the insulator's calculated gap), mostly too low. That missed our marks, but beat predicting no change between like cases. Against 36 measured valence offsets at insulators, HSE06 was 0.73 eV off on average (36% of their size), mostly too low. That missed our marks, but beat predicting no change between like cases. HSE06's isotropic hyperfine couplings were a median of 22% from 9 measured ones. That missed our marks, but beat predicting no change between like cases."], "members": [{"member": "1.7 Å into the amorphous Si₃N₄ from interface 1, the Ga face, (0001), of GaN under Si₃N₄ (at Si198, which was bonded to four N)", "note": "In HSE06's charge +1 the stack's own anions have bonded to each other (N243–N253), which takes two holes. A level that makes such a bond may be the stack's own, and the search reaches it beside only some defects.", "HSE06": 3.35, "HISS": 3.15, "r²SCAN": 3.91}, {"member": "4.0 Å into the amorphous Si₃N₄ from interface 1, the Ga face, (0001), of GaN under Si₃N₄ (at Si202, which was bonded to four N)", "note": "In charge 0 the atoms ended in different forms in HSE06 and r²SCAN, so part of their difference is one of structure. In HSE06's charge +1 the defect's rebonding has left Si222 short of a bond, about 5 Å away and 2.9 Å into the amorphous Si₃N₄ from interface 2, the N face, (000-1), of GaN under Si₃N₄. A carrier on such an atom counts as staying at the defect, but the place given and the model of the images don't follow it there. In HSE06's charge +1 the stack's own anions have bonded to each other (N270–N289), which takes two holes. A level that makes such a bond may be the stack's own, and the search reaches it beside only some defects.", "HSE06": 2.89, "HISS": 2.59, "r²SCAN": 3.58}, {"member": "5.6 Å into the amorphous Si₃N₄ from interface 1, the Ga face, (0001), of GaN under Si₃N₄ (at Si205, which was bonded to four N)", "note": "In HSE06 these atoms have left their sites in the clean stack, by up to 1.9 Å: in charge +1, Ga293 and Si216. The energies and levels of such a charge include that rearrangement. In HSE06's charge +1 the stack's own anions have bonded to each other (N269–N285), which takes two holes. A level that makes such a bond may be the stack's own, and the search reaches it beside only some defects.", "HSE06": 0.37, "HISS": -0.26, "r²SCAN": 0.97}], "agreement": {"margin": 0.05, "all methods": {"on_each_member's_sign": {"agree": 2, "disagree": 1}, "on_each_pair's_order": {"agree": 3, "disagree": 0}}, "HISS against HSE06": {"on_each_member's_sign": {"agree": 2, "disagree": 1}, "on_each_pair's_order": {"agree": 3, "disagree": 0}, "mean_difference": -0.377, "mean_absolute_difference_as_percent_of_the_mean_size": 17.1, "mean_absolute_difference_in_changes_between_members_as_percent_of_their_mean_size": 14.4}, "r²SCAN against HSE06": {"on_each_member's_sign": {"agree": 3, "disagree": 0}, "on_each_pair's_order": {"agree": 3, "disagree": 0}, "mean_difference": 0.617, "mean_absolute_difference_as_percent_of_the_mean_size": 28.0, "mean_absolute_difference_in_changes_between_members_as_percent_of_their_mean_size": 4.4}}}, {"quantity": "the formation energy of charge 0, in eV, with atoms exchanged with their elements", "methods_and_checks": ["Plane-wave PAW DFT, with waves that fade out about a cutoff of 510 eV and end at 561, the one k-point (¼, ¼, ¼) and 0.01 eV of Gaussian smearing. The meta-GGA r²SCAN and the screened hybrid HSE06 each relaxed all the atoms, at a fixed lattice. Each cell is a periodic stack of 200 to 350 atoms or so, and a charge's images are corrected for in a model of layered dielectrics. Each charge has the lowest form that a search found near that site with the charge kept at the defect. Where a level lies outside the stack's gap, one of its charges is only metastable, and may lie several eV over a form that gives its carrier to the bands. A layer's band edges are calculated apart, in the same functional on a k-mesh, and lined up by the potential at its inner atoms. They are the bulk material's, and lack a thin layer's confinement, though a monolayer's are those of the lone sheet. A crystal's have r²SCAN's shift from spin–orbit coupling, which nothing else has, and a glass's lie in the tails of its bands. Against 10 measured levels of dangling bonds at Si and SiC under SiO₂, HSE06 was 0.58 eV off on average (28% of the gap). That failed our check, as it did no better between like cases than predicting no change. On Si its +1/0 levels were on average 0.31 eV too low (28%), and its 0/−1 levels 0.13 eV too high (12%). On SiC those of a C adatom over a second-layer C, which may not be the measured centre, were 2.01 eV too high (62%). On the hollow site, which was tried afterwards, its +1/0 level was 0.43 eV too low (13%), and its 0/−1 level 0.92 eV too high (28%). Against 46 measured levels of main-group defects in bulk crystals, placed in the middle of such stacks' channels, HSE06 gave a value for 43, and was 0.13 eV off on average (7% of the gap). That missed our marks, but beat predicting no change between like cases. Against 24 measured levels of transition metals placed likewise, HSE06 was 0.18 eV off on average (13% of the gap). That passed our check. Against 9 measured levels in insulators, which are less surely assigned, HSE06 gave a value for 7, and was 0.54 eV off on average (8% of the insulator's calculated gap), mostly too low. That missed our marks, but beat predicting no change between like cases. Against 36 measured valence offsets at insulators, HSE06 was 0.73 eV off on average (36% of their size), mostly too low. That missed our marks, but beat predicting no change between like cases. HSE06's isotropic hyperfine couplings were a median of 22% from 9 measured ones. That missed our marks, but beat predicting no change between like cases."], "members": [{"member": "1.7 Å into the amorphous Si₃N₄ from interface 1, the Ga face, (0001), of GaN under Si₃N₄ (at Si198, which was bonded to four N)", "note": "In HSE06's charge +1 the stack's own anions have bonded to each other (N243–N253), which takes two holes. A level that makes such a bond may be the stack's own, and the search reaches it beside only some defects.", "HSE06": 3.73, "HISS": 3.78, "r²SCAN": 3.53}, {"member": "2.6 Å into the amorphous Si₃N₄ from interface 1, the Ga face, (0001), of GaN under Si₃N₄ (at Si229, which was bonded to four N)", "note": "In charge 0 the atoms ended in different forms in HSE06 and r²SCAN, so part of their difference is one of structure. In HSE06's charge 0 and −1 one of the stack's own H atoms has left its bond (N155–H156), which makes another defect. Its energy and levels include that reaction.", "HSE06": 3.86, "HISS": 3.99, "r²SCAN": 3.7}, {"member": "4.0 Å into the amorphous Si₃N₄ from interface 1, the Ga face, (0001), of GaN under Si₃N₄ (at Si202, which was bonded to four N)", "note": "In charge 0 the atoms ended in different forms in HSE06 and r²SCAN, so part of their difference is one of structure. In HSE06's charge +1 the defect's rebonding has left Si222 short of a bond, about 5 Å away and 2.9 Å into the amorphous Si₃N₄ from interface 2, the N face, (000-1), of GaN under Si₃N₄. A carrier on such an atom counts as staying at the defect, but the place given and the model of the images don't follow it there. In HSE06's charge +1 the stack's own anions have bonded to each other (N270–N289), which takes two holes. A level that makes such a bond may be the stack's own, and the search reaches it beside only some defects.", "HSE06": 4.12, "HISS": 4.26, "r²SCAN": 5.11}, {"member": "5.6 Å into the amorphous Si₃N₄ from interface 1, the Ga face, (0001), of GaN under Si₃N₄ (at Si205, which was bonded to four N)", "note": "In HSE06 these atoms have left their sites in the clean stack, by up to 1.9 Å: in charge +1, Ga293 and Si216. The energies and levels of such a charge include that rearrangement. In HSE06's charge +1 the stack's own anions have bonded to each other (N269–N285), which takes two holes. A level that makes such a bond may be the stack's own, and the search reaches it beside only some defects.", "HSE06": 1.93, "HISS": 1.71, "r²SCAN": 1.88}], "agreement": {"margin": 0.05, "all methods": {"on_each_member's_sign": {"agree": 4, "disagree": 0}, "on_each_pair's_order": {"agree": 6, "disagree": 0}}, "HISS against HSE06": {"on_each_member's_sign": {"agree": 4, "disagree": 0}, "on_each_pair's_order": {"agree": 6, "disagree": 0}, "mean_difference": 0.025, "mean_absolute_difference_as_percent_of_the_mean_size": 4.0, "mean_absolute_difference_in_changes_between_members_as_percent_of_their_mean_size": 17.3}, "r²SCAN against HSE06": {"on_each_member's_sign": {"agree": 4, "disagree": 0}, "on_each_pair's_order": {"agree": 6, "disagree": 0}, "mean_difference": 0.145, "mean_absolute_difference_as_percent_of_the_mean_size": 10.3, "mean_absolute_difference_in_changes_between_members_as_percent_of_their_mean_size": 54.9}}}, {"quantity": "the formation energy of charge −1, in eV, with atoms exchanged with their elements and the Fermi level at the valence edge of GaN", "methods_and_checks": ["Plane-wave PAW DFT, with waves that fade out about a cutoff of 510 eV and end at 561, the one k-point (¼, ¼, ¼) and 0.01 eV of Gaussian smearing. The meta-GGA r²SCAN and the screened hybrid HSE06 each relaxed all the atoms, at a fixed lattice. Each cell is a periodic stack of 200 to 350 atoms or so, and a charge's images are corrected for in a model of layered dielectrics. Each charge has the lowest form that a search found near that site with the charge kept at the defect. Where a level lies outside the stack's gap, one of its charges is only metastable, and may lie several eV over a form that gives its carrier to the bands. A layer's band edges are calculated apart, in the same functional on a k-mesh, and lined up by the potential at its inner atoms. They are the bulk material's, and lack a thin layer's confinement, though a monolayer's are those of the lone sheet. A crystal's have r²SCAN's shift from spin–orbit coupling, which nothing else has, and a glass's lie in the tails of its bands. Against 10 measured levels of dangling bonds at Si and SiC under SiO₂, HSE06 was 0.58 eV off on average (28% of the gap). That failed our check, as it did no better between like cases than predicting no change. On Si its +1/0 levels were on average 0.31 eV too low (28%), and its 0/−1 levels 0.13 eV too high (12%). On SiC those of a C adatom over a second-layer C, which may not be the measured centre, were 2.01 eV too high (62%). On the hollow site, which was tried afterwards, its +1/0 level was 0.43 eV too low (13%), and its 0/−1 level 0.92 eV too high (28%). Against 46 measured levels of main-group defects in bulk crystals, placed in the middle of such stacks' channels, HSE06 gave a value for 43, and was 0.13 eV off on average (7% of the gap). That missed our marks, but beat predicting no change between like cases. Against 24 measured levels of transition metals placed likewise, HSE06 was 0.18 eV off on average (13% of the gap). That passed our check. Against 9 measured levels in insulators, which are less surely assigned, HSE06 gave a value for 7, and was 0.54 eV off on average (8% of the insulator's calculated gap), mostly too low. That missed our marks, but beat predicting no change between like cases. Against 36 measured valence offsets at insulators, HSE06 was 0.73 eV off on average (36% of their size), mostly too low. That missed our marks, but beat predicting no change between like cases. HSE06's isotropic hyperfine couplings were a median of 22% from 9 measured ones. That missed our marks, but beat predicting no change between like cases."], "members": [{"member": "1.7 Å into the amorphous Si₃N₄ from interface 1, the Ga face, (0001), of GaN under Si₃N₄ (at Si198, which was bonded to four N)", "note": "In HSE06's charge +1 the stack's own anions have bonded to each other (N243–N253), which takes two holes. A level that makes such a bond may be the stack's own, and the search reaches it beside only some defects.", "HSE06": 4.55, "HISS": 5.08, "r²SCAN": 3.82}, {"member": "2.6 Å into the amorphous Si₃N₄ from interface 1, the Ga face, (0001), of GaN under Si₃N₄ (at Si229, which was bonded to four N)", "note": "In charge 0 the atoms ended in different forms in HSE06 and r²SCAN, so part of their difference is one of structure. In HSE06's charge 0 and −1 one of the stack's own H atoms has left its bond (N155–H156), which makes another defect. Its energy and levels include that reaction.", "HSE06": 4.68, "HISS": 5.14, "r²SCAN": 4.04}, {"member": "4.0 Å into the amorphous Si₃N₄ from interface 1, the Ga face, (0001), of GaN under Si₃N₄ (at Si202, which was bonded to four N)", "note": "In charge 0 the atoms ended in different forms in HSE06 and r²SCAN, so part of their difference is one of structure. In HSE06's charge +1 the defect's rebonding has left Si222 short of a bond, about 5 Å away and 2.9 Å into the amorphous Si₃N₄ from interface 2, the N face, (000-1), of GaN under Si₃N₄. A carrier on such an atom counts as staying at the defect, but the place given and the model of the images don't follow it there. In HSE06's charge +1 the stack's own anions have bonded to each other (N270–N289), which takes two holes. A level that makes such a bond may be the stack's own, and the search reaches it beside only some defects.", "HSE06": 4.95, "HISS": 5.32, "r²SCAN": 4.37}, {"member": "5.6 Å into the amorphous Si₃N₄ from interface 1, the Ga face, (0001), of GaN under Si₃N₄ (at Si205, which was bonded to four N)", "note": "In HSE06 these atoms have left their sites in the clean stack, by up to 1.9 Å: in charge +1, Ga293 and Si216. The energies and levels of such a charge include that rearrangement. In HSE06's charge +1 the stack's own anions have bonded to each other (N269–N285), which takes two holes. A level that makes such a bond may be the stack's own, and the search reaches it beside only some defects.", "HSE06": 3.44, "HISS": 3.71, "r²SCAN": 2.9}], "agreement": {"margin": 0.05, "all methods": {"on_each_member's_sign": {"agree": 4, "disagree": 0}, "on_each_pair's_order": {"agree": 6, "disagree": 0}}, "HISS against HSE06": {"on_each_member's_sign": {"agree": 4, "disagree": 0}, "on_each_pair's_order": {"agree": 6, "disagree": 0}, "mean_difference": 0.408, "mean_absolute_difference_as_percent_of_the_mean_size": 9.3, "mean_absolute_difference_in_changes_between_members_as_percent_of_their_mean_size": 18.7}, "r²SCAN against HSE06": {"on_each_member's_sign": {"agree": 4, "disagree": 0}, "on_each_pair's_order": {"agree": 6, "disagree": 0}, "mean_difference": -0.622, "mean_absolute_difference_as_percent_of_the_mean_size": 14.1, "mean_absolute_difference_in_changes_between_members_as_percent_of_their_mean_size": 13.5}}}, {"quantity": "the level +1/−1, in eV over the valence edge of GaN", "methods_and_checks": ["Plane-wave PAW DFT, with waves that fade out about a cutoff of 510 eV and end at 561, the one k-point (¼, ¼, ¼) and 0.01 eV of Gaussian smearing. The meta-GGA r²SCAN and the screened hybrid HSE06 each relaxed all the atoms, at a fixed lattice. Each cell is a periodic stack of 200 to 350 atoms or so, and a charge's images are corrected for in a model of layered dielectrics. Each charge has the lowest form that a search found near that site with the charge kept at the defect. Where a level lies outside the stack's gap, one of its charges is only metastable, and may lie several eV over a form that gives its carrier to the bands. A layer's band edges are calculated apart, in the same functional on a k-mesh, and lined up by the potential at its inner atoms. They are the bulk material's, and lack a thin layer's confinement, though a monolayer's are those of the lone sheet. A crystal's have r²SCAN's shift from spin–orbit coupling, which nothing else has, and a glass's lie in the tails of its bands. Against 10 measured levels of dangling bonds at Si and SiC under SiO₂, HSE06 was 0.58 eV off on average (28% of the gap). That failed our check, as it did no better between like cases than predicting no change. On Si its +1/0 levels were on average 0.31 eV too low (28%), and its 0/−1 levels 0.13 eV too high (12%). On SiC those of a C adatom over a second-layer C, which may not be the measured centre, were 2.01 eV too high (62%). On the hollow site, which was tried afterwards, its +1/0 level was 0.43 eV too low (13%), and its 0/−1 level 0.92 eV too high (28%). Against 46 measured levels of main-group defects in bulk crystals, placed in the middle of such stacks' channels, HSE06 gave a value for 43, and was 0.13 eV off on average (7% of the gap). That missed our marks, but beat predicting no change between like cases. Against 24 measured levels of transition metals placed likewise, HSE06 was 0.18 eV off on average (13% of the gap). That passed our check. Against 9 measured levels in insulators, which are less surely assigned, HSE06 gave a value for 7, and was 0.54 eV off on average (8% of the insulator's calculated gap), mostly too low. That missed our marks, but beat predicting no change between like cases. Against 36 measured valence offsets at insulators, HSE06 was 0.73 eV off on average (36% of their size), mostly too low. That missed our marks, but beat predicting no change between like cases. HSE06's isotropic hyperfine couplings were a median of 22% from 9 measured ones. That missed our marks, but beat predicting no change between like cases."], "members": [{"member": "4.0 Å into the amorphous Si₃N₄ from interface 1, the Ga face, (0001), of GaN under Si₃N₄ (at Si202, which was bonded to four N)", "note": "In charge 0 the atoms ended in different forms in HSE06 and r²SCAN, so part of their difference is one of structure. In HSE06's charge +1 the defect's rebonding has left Si222 short of a bond, about 5 Å away and 2.9 Å into the amorphous Si₃N₄ from interface 2, the N face, (000-1), of GaN under Si₃N₄. A carrier on such an atom counts as staying at the defect, but the place given and the model of the images don't follow it there. In HSE06's charge +1 the stack's own anions have bonded to each other (N270–N289), which takes two holes. A level that makes such a bond may be the stack's own, and the search reaches it beside only some defects.", "HSE06": 1.03, "HISS": 1.36, "TASK": 0.28, "r²SCAN": 0.39}, {"member": "5.6 Å into the amorphous Si₃N₄ from interface 1, the Ga face, (0001), of GaN under Si₃N₄ (at Si205, which was bonded to four N)", "note": "In HSE06 these atoms have left their sites in the clean stack, by up to 1.9 Å: in charge +1, Ga293 and Si216. The energies and levels of such a charge include that rearrangement. In HSE06's charge +1 the stack's own anions have bonded to each other (N269–N285), which takes two holes. A level that makes such a bond may be the stack's own, and the search reaches it beside only some defects.", "HSE06": 1.53, "HISS": 1.98, "TASK": 0.91, "r²SCAN": 0.96}], "agreement": {"margin": 0.05, "HISS against HSE06": {"on_each_member's_sign": {"agree": 2, "disagree": 0}, "on_each_pair's_order": {"agree": 1, "disagree": 0}, "mean_difference": 0.39, "mean_absolute_difference_as_percent_of_the_mean_size": 30.5, "mean_absolute_difference_in_changes_between_members_as_percent_of_their_mean_size": 24.0}, "TASK against HSE06": {"on_each_member's_sign": {"agree": 2, "disagree": 0}, "on_each_pair's_order": {"agree": 1, "disagree": 0}, "mean_difference": -0.685, "mean_absolute_difference_as_percent_of_the_mean_size": 53.5, "mean_absolute_difference_in_changes_between_members_as_percent_of_their_mean_size": 26.0}, "r²SCAN against HSE06": {"on_each_member's_sign": {"agree": 2, "disagree": 0}, "on_each_pair's_order": {"agree": 1, "disagree": 0}, "mean_difference": -0.605, "mean_absolute_difference_as_percent_of_the_mean_size": 47.3, "mean_absolute_difference_in_changes_between_members_as_percent_of_their_mean_size": 14.0}}}]}